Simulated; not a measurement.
{"formula": "KH", "space_group": "Fm-3m", "property": "quasiparticle band gap", "method": {"name": "G₀W₀ from r²SCAN, without phonons or spin–orbit coupling", "program": "dft", "known_error": "In our tests on 44 semiconductors without heavy atoms, none an oxide, G₀W₀ from r²SCAN missed the measured band gap by 0.15 eV on average, and was more often too wide."}, "notes": ["Excitons absorb light below this gap: by some tens of meV in a covalent semiconductor, by up to several tenths of an eV in an oxide, and by 1 to 4 eV where molecular ions or separate groups, such as NO₂⁻ or VO₄³⁻, hold them.", "The DFT code gives the quasiparticle levels, and our own scripts extrapolate them in plane waves and k-points and interpolate them onto a denser mesh of k-points."], "caution": "The crystal's structure or ground state is in some doubt; see the notes after the results.", "structure": {"cell": {"a": 5.658}, "sites": [["K", "4a", 0, 0, 0], ["H", "4b", 0.5, 0.5, 0.5]], "relaxed_in": "r²SCAN", "starting_structure": "a measured one from the Crystallography Open Database"}, "values": {"band_gap_eV": 6.3, "gap_type": "direct", "valence_top_at": "L", "conduction_bottom_at": "L", "least_direct_gap_eV": 6.3, "numerical_error_eV": 0.05, "quasiparticle_weight_at_valence_top": 0.77, "quasiparticle_weight_at_conduction_bottom": 0.84, "gap_between_the_same_states_in_r²SCAN_eV": 3.88, "gap_between_the_same_states_with_bare_exchange_eV": 11.0}, "ground_state": {"method": "r²SCAN", "program": "dft", "energy_above_hull_meV_per_atom": 0, "band_gap_eV": 3.88, "magnetic_order": "none"}, "notes_on_the_results": {"notes": ["On 128 k-points, with the screening and the empty bands cut off at 100 eV, G₀W₀'s gap is an unconverged 6.17 eV. Extrapolating the mesh, from 64 and 128 points, changes that by 0.00 eV. Extrapolating the basis, by runs with harder PAW files and cutoffs of up to 600 eV on a coarser mesh, changes it by +0.12 eV. The numerical error is about ±0.05 eV, mostly from the basis.", "The remaining notes are on the crystal's structure and ground state.", "Learned potentials relaxed some other structures of this formula and put them higher, and DFT didn't calculate them, so one may still be lower."]}, "run_times": {"this_property": ["G₀W₀@r²SCAN quasiparticle energies with their ground state, 6 runs (2 atoms): from 5 s (4×4×4 k-mesh, 108 bands, 100 eV screening cutoff) to 18 s (2×2×2 k-mesh, 1,516 bands, 600 eV screening cutoff) on 4 vCPUs, summing to 50 s.", "r²SCAN single point with band energies (2 atoms, 6×6×6 k-mesh, bands at 9 k-points): 4 s on 4 vCPUs (AMD EPYC).", "Together these used 3.6 vCPU-minutes."]}}